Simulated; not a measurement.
{"formula": "Pb2CuNpO8", "space_group": "C2/m", "property": "relaxed structure and formation energy", "method": {"name": "r²SCAN", "program": "dft", "known_error": "On compounds of Pa to Cm in our tests, with or without rVV10, it missed over 50 measured formation enthalpies by 0.07 to 0.08 eV per atom and 147 volumes by 2.2% on average."}, "notes": ["A learned potential took the relaxation's first steps, and DFT finished it. No distortion of lower symmetry was looked for, except any that an order of spins or orbitals brings, so the crystal may be unstable against one.", "The values with spin–orbit coupling rest on a further run, with no atom moved and the spins started along c. All the others leave it out. With Pa to Cm we haven't tested the coupling's effect on the formation energy against measurement, and it can differ much between functionals and between programs.", "The hull is built from a list of measured and predicted phases of these elements, in the same method. Most of those were relaxed by a learned potential and then loosely by DFT, which in a few left the potential's cell as it was.", "In our tests the cohesive energies of 22 transition metals missed by 0.4 eV per atom on average, and a compound carries its elements' errors in proportion.", "In our tests the cohesive energies of Th to Cm missed by up to 1 eV per atom.", "Without spin–orbit coupling, which lowers free atoms of Tl, Pb, Bi and Po, the cohesive energy is too high.", "A label such as O1 counts that element's sites, in the structure's order.", "The formation energy is relative to fcc Pb, fcc Cu, α-Np and O₂ molecules.", "Our list of phases has no other structure of this formula, so none was compared.", "A partly filled 5f shell has several states in r²SCAN, and a calculation can end in one that is up to 0.1 eV per atom above the lowest, with another gap and another ranking of the magnetic orders.", "The moments on neptunium are the spins alone, without the orbital moment, which opposes the spin and is usually as large or larger. The real moments on neptunium, and their order, may be quite different, or they may vanish.", "Neptunium has no stable isotope, so this crystal is radioactive.", "Its gap is called direct or indirect in the zone of the magnetic cell, which is twice as large as the crystal's primitive cell and folds its bands. r²SCAN puts the filled 5f levels of neptunium too high and the empty ones too low, so the real gap may be much wider than r²SCAN's, as it was by 1.5 to 2 eV in our tests of three dioxides.", "r²SCAN can choose the wrong magnetic order, or give one to a crystal that really has none."], "values": {"formation_energy_eV_per_atom": -1.564, "energy_above_hull_meV_per_atom": 63, "cohesive_energy_eV_per_atom": 4.62, "band_gap_eV": 0.7, "gap_is_direct": false, "least_direct_gap_eV": 0.86, "density_g_per_cm3": 8.55, "volume_Å3_per_atom": 13.65, "magnetic_order": "antiferromagnetic", "kind_of_order_is_decided_in_this_method": true, "net_moment_μB_per_formula_unit": 0.0, "formation_energy_with_spin_orbit_eV_per_atom": -1.542, "band_gap_with_spin_orbit_eV": 0.65, "dimensions_of_bonding": 3, "is_polar": false, "nearest_neighbours_Å": {"Np–O": 1.88, "Cu–O": 1.9, "Pb–O": 2.16}, "neighbours": {"Pb": "6 O (3 at 2.16, 2 at 2.18 and 1 at 2.35 Å) [PbO₆ octahedron, angles 76 to 101°]", "Cu": "6 O (2 at 1.90, 2 at 2.04 and 2 at 2.56 Å)", "Np": "6 O (2 at 1.88, 2 at 2.15 and 2 at 2.18 Å, the nearest two 180° apart) [NpO₆ octahedron, uneven bonds, angles 85 to 95°]", "O1": "1 Cu at 2.04 Å and 2 Pb at 2.16 Å", "O2": "1 Np at 2.15 Å and 2 Pb at 2.18 Å", "O3": "1 Cu at 1.90 Å, 1 Pb at 2.16 Å and 1 Np at 2.18 Å", "O4": "1 Np at 1.88 Å, 1 Pb at 2.35 Å and 1 Cu at 2.56 Å"}, "shortest_distances_of_other_pairs_Å": {"Pb–Pb": 3.2, "Cu–Np": 3.29, "Pb–Cu": 3.56, "Pb–Np": 3.88}, "lowest_mixture_of_other_formulas": [{"formula": "PbNpO4", "space_group": "Pbcm", "share_of_atoms": 0.5, "formation_energy_eV_per_atom": -2.509, "structure_is_by_analogy": true}, {"formula": "PbO2", "space_group": "P4_2/mnm", "share_of_atoms": 0.25, "formation_energy_eV_per_atom": -0.964, "structure_is_from": "the Materials Project"}, {"formula": "Cu3O4", "space_group": "P2_1/c", "share_of_atoms": 0.194, "formation_energy_eV_per_atom": -0.668, "structure_is_by_analogy": true}, {"formula": "O2", "space_group": "C2/m", "share_of_atoms": 0.056, "formation_energy_eV_per_atom": -0.028, "structure_is_from": "the Materials Project"}], "energy_above_that_mixture_meV_per_atom": 63}, "structure": {"cell": {"a": 7.194, "b": 6.963, "c": 6.575, "beta": 96.07}, "sites": [["Pb", "4i", 0.4678, 0, 0.2372], ["Cu", "2a", 0, 0, 0], ["Np", "2c", 0, 0, 0.5], ["O", "4g", 0, 0.2925, 0], ["O", "4h", 0, 0.3084, 0.5], ["O", "4i", 0.1678, 0, 0.2425], ["O", "4i", 0.2045, 0, 0.7032]], "relaxed_in": "r²SCAN", "before_relaxation": {"source": "a calculated one from the Alexandria database", "space_group": "C2/m", "cell": {"a": 7.512, "b": 6.951, "c": 6.797, "beta": 97.3}, "sites": [["Pb", "4i", 0.4514, 0, 0.2322], ["Cu", "2a", 0, 0, 0], ["Np", "2c", 0, 0, 0.5], ["O", "4g", 0, 0.2822, 0], ["O", "4h", 0, 0.3041, 0.5], ["O", "4i", 0.1505, 0, 0.2455], ["O", "4i", 0.2046, 0, 0.6851]]}}, "notes_on_the_results": {"notes": ["Through its 6 O, Pb shares edges with 2 Pb, and corners with 4 Cu and 4 Np. Through its 6 O, Cu shares edges with 2 Np, and corners with 8 Pb. Through its 6 O, Np shares edges with 2 Cu, and corners with 8 Pb.", "Spin–orbit coupling changes the gap by at most a third, and on average narrows the direct gaps by under a third of the least one, so the bands are taken not to be inverted by it."]}, "run_times": {"relaxation_and_ground_state": ["The learned potential PET-OMat, first guess at the structure, which DFT may not use (12 atoms): 9 s on 4 vCPUs (AMD EPYC).", "r²SCAN single point, 6 runs (12 atoms): from 34 s (128 k-points, light settings) to 89 s (144 k-points, spin-polarised, light settings) on 4 vCPUs (Intel Xeon), summing to 5.3 min.", "r²SCAN single point, 15 runs (spin-polarised): from 8 s (24 atoms, 64 k-points, light settings) to 2.5 min (24 atoms, 120 k-points) on 16 vCPUs, summing to 9.3 min.", "r²SCAN relaxation, 4 runs (spin-polarised): from 36 s (12 atoms, 128 k-points, 8 steps) to 6.1 min (12 atoms, 240 k-points, 11 steps) on 16 vCPUs, summing to 12 min.", "r²SCAN single point with band energies, 4 runs (24 atoms, spin-polarised): from 26 s (40 k-points, bands at 15 k-points) to 2.5 min (120 k-points, bands at 15 k-points) on 16 vCPUs, summing to 5.6 min.", "r²SCAN+SOC single point with band energies, 2 runs (24 atoms, 40 k-points): 5.7 min (bands at 15 k-points) and 38 min (with a search for the band edges over many further k-points) on 16 vCPUs (Intel Xeon).", "Together these used 19 vCPU-hours."]}}